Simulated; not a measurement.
{"material": "amorphous Zn₅₁In₃₁Al₁₈ oxide", "family": "amorphous oxide semiconductors", "design": {"base": "Zn", "second": "In", "second_percent": 31, "third": "Al", "third_percent": 18, "fourth": null, "fourth_percent": 0}, "nominal_atomic_percent": {"Al": 8.02, "In": 13.81, "O": 55.46, "Zn": 22.72}, "method": "One cell of this glass, which learned potentials quenched from the melt and DFT then relaxed. One cell's values scatter about the glass's. Springs kept the hot anions from pairing. So fast a quench leaves more disorder than a real glass has, and the composition may really crystallise or unmix. VASP then calculated the cells in r²SCAN+rVV10 at one k-point, without spin. A cell counts as relaxed if no force is over 0.15 eV/Å. A learned potential proposes how the ions follow a strain or a field, and directions in which it slides are pinned. That can leave one cell's modulus a fifth too high. The moduli are Voigt's averages, an upper bound. Neighbours are counted within 1.32 times the cation's usual distance to its three nearest anions, and their means are over the cations. The mean bond length averages each kind of bond's median. The formation energy is from the elements' crystals and molecules, whose runs had their own cutoff and k-meshes, with no correction. The electrons' responses are plain r²SCAN's. ε∞ is from our DFT code, by perturbation theory on a 3×3×3 mesh, with the cells as VASP had relaxed them. The ions' part of κ is VASP's, with Born charges from a finite field at one k-point. The spectrum is VASP's, of independent electrons on a 3×3×3 mesh, with the empty bands raised by HSE06's shift. Tauc's line is fitted where α is 30,000 to 200,000 per cm, and no gap is given where it ends well below the cells' lowest transitions. The index is at 633 nm, from our DFT code's ε∞, with that spectrum's dispersion.", "check_against_measurements": {"summary": "Against measurements on dense films and bulk glasses of oxides and oxynitrides, this method's mean error, and its root-mean-square error in a change, were: density 1% low and 5% (45 cases); Young's modulus 18% low and 21% (29 cases); index 1% high and 3% (34 cases); dielectric constant κ 3% low and 37% (76 cases); Tauc gap 13% low and 23% (31 cases, and 1 with no value). Over amorphous materials of all sorts, they were 1% high and 2% for 50 bond lengths, and 1% high and 13% for 53 coordination numbers. No formation energy or thermal conductivity was compared. Those cases had ε∞ from VASP's finite field at one k-point, so the index and κ with our DFT code's ε∞ haven't been compared with measurements.", "properties": {"density": {"bar": "met", "least_change_taken_as_resolved": "12%"}, "Young's modulus": {"bar": "missed, with an error in a change of 21% (23% among films), against a bar of 11% and 64% for predicting no change", "least_change_taken_as_resolved": "26%"}, "refractive index": {"bar": "missed, with an error in a change of 4.1% among films, against a bar of 3.5% and 19% for predicting no change", "least_change_taken_as_resolved": "7%"}, "dielectric constant κ": {"bar": "missed, with an error in a change of 37% (45% among films), against a bar of 15% and 90% for predicting no change", "least_change_taken_as_resolved": "57%"}, "mean bond length": {"bar": "missed, with an error in a change of 2.7% among films, against a bar of 2% and 22% for predicting no change", "least_change_taken_as_resolved": "4%"}, "mean coordination number": {"bar": "missed, with an error in a change of 13% (15% among films), against a bar of 10% and 69% for predicting no change", "least_change_taken_as_resolved": "17%"}}}, "atoms_in_the_cell": {"Al": 8, "In": 14, "O": 56, "Zn": 23}, "density_g_per_cm3": 5.658, "youngs_modulus_gpa": 104.131, "mean_coordination": 4.756, "mean_bond_length_angstrom": 2.03, "formation_energy_ev_per_atom": -1.953, "static_dielectric_constant": 14.258, "refractive_index": 2.041, "bulk_modulus_gpa": 99.059, "shear_modulus_gpa": 39.301, "electronic_dielectric_constant": 3.981, "hse06_gap_between_levels_at_gamma_ev": 2.661, "failures": [], "structure_from_the_learned_potential": {"cubic_cell_side_angstrom": 10.789, "positions_angstrom": {"Al": [[9.542, 3.191, 2.675], [0.35, 1.354, 0.882], [5.202, 7.21, 9.11], [5.155, 7.364, 3.092], [5.456, 0.926, 4.618], [1.533, 5.652, 9.742], [9.632, 4.719, 8.645], [9.422, 5.796, 5.588]], "In": [[10.61, 0.318, 4.133], [8.538, 0.132, 1.082], [5.116, 9.267, 6.135], [4.187, 4.052, 8.15], [2.81, 10.489, 2.525], [3.053, 7.509, 0.952], [2.483, 2.503, 4.196], [2.582, 8.115, 7.886], [9.67, 5.863, 0.948], [3.306, 10.226, 10.172], [8.091, 8.923, 4.428], [0.229, 8.971, 9.969], [2.421, 7.98, 4.678], [10.342, 2.64, 6.232]], "O": [[9.034, 5.913, 7.409], [5.663, 2.637, 8.868], [6.417, 10.348, 4.034], [4.607, 7.577, 7.468], [3.794, 0.844, 0.885], [3.979, 8.185, 9.933], [6.66, 1.072, 1.374], [5.007, 6.759, 1.35], [7.914, 3.812, 2.789], [5.292, 5.484, 3.505], [9.576, 2.24, 4.185], [2.278, 6.883, 2.907], [7.643, 5.765, 0.85], [2.377, 5.515, 0.492], [2.958, 9.552, 6.238], [4.344, 8.98, 2.434], [1.847, 9.975, 8.725], [9.319, 9.959, 2.872], [9.594, 2.051, 1.356], [10.41, 10.699, 0.159], [9.792, 8.741, 8.183], [6.833, 7.862, 9.273], [1.391, 7.204, 6.335], [1.2, 1.18, 2.46], [2.951, 3.7, 2.529], [8.215, 2.727, 6.67], [1.256, 9.459, 3.703], [10.587, 5.272, 9.994], [9.567, 10.069, 5.721], [2.972, 2.055, 7.928], [1.18, 1.427, 5.354], [7.003, 8.165, 6.216], [6.967, 7.596, 3.106], [1.406, 2.293, 10.66], [0.091, 3.747, 7.936], [3.825, 0.899, 3.936], [0.096, 1.085, 7.676], [1.966, 9.33, 0.85], [7.85, 5.152, 5.121], [2.989, 4.037, 5.519], [2.408, 5.099, 8.308], [5.47, 0.505, 6.322], [5.364, 3.483, 0.794], [5.539, 4.764, 6.63], [8.049, 0.378, 9.014], [10.234, 7.818, 0.873], [10.563, 4.591, 2.32], [5.218, 5.496, 9.378], [10.743, 4.655, 5.424], [7.115, 9.389, 0.721], [8.064, 4.038, 9.106], [5.914, 2.596, 4.271], [1.403, 7.357, 9.41], [4.556, 7.677, 4.776], [9.603, 7.394, 4.896], [5.128, 10.789, 9.368]], "Zn": [[5.899, 10.133, 2.117], [4.459, 4.909, 1.733], [4.695, 1.199, 7.885], [1.615, 5.156, 2.38], [0.113, 8.732, 2.339], [9.398, 10.662, 7.708], [6.393, 2.75, 2.29], [6.795, 9.812, 9.569], [1.906, 0.394, 7.0], [5.462, 1.622, 10.646], [7.75, 3.11, 4.802], [6.903, 7.516, 0.835], [6.604, 4.582, 10.38], [7.374, 4.504, 7.162], [8.144, 7.709, 7.842], [1.546, 5.054, 6.496], [4.79, 4.228, 4.861], [7.577, 2.137, 8.482], [2.936, 2.586, 0.978], [5.748, 6.58, 6.015], [10.515, 8.375, 6.33], [1.182, 2.349, 8.776], [7.285, 5.616, 3.22]]}}, "structure_relaxed_by_dft": {"cubic_cell_side_angstrom": 10.742, "positions_angstrom": {"Al": [[9.485, 3.189, 2.664], [0.412, 1.41, 0.897], [5.166, 7.132, 9.064], [5.138, 7.369, 3.067], [5.444, 0.909, 4.595], [1.532, 5.598, 9.733], [9.602, 4.694, 8.617], [9.369, 5.78, 5.546]], "In": [[10.553, 0.317, 4.105], [8.531, 0.174, 0.963], [5.093, 9.199, 6.168], [4.138, 4.019, 8.063], [2.803, 10.449, 2.515], [3.025, 7.474, 0.935], [2.449, 2.474, 4.191], [2.567, 8.02, 7.882], [9.606, 5.84, 0.952], [3.274, 10.192, 10.118], [8.061, 8.916, 4.375], [0.211, 8.941, 9.932], [2.414, 7.952, 4.669], [10.292, 2.625, 6.209]], "O": [[9.009, 5.873, 7.375], [5.658, 2.619, 8.81], [6.431, 10.341, 3.962], [4.592, 7.488, 7.421], [3.815, 0.811, 0.881], [3.956, 8.145, 9.867], [6.669, 1.108, 1.305], [4.989, 6.755, 1.328], [7.849, 3.79, 2.765], [5.263, 5.488, 3.497], [9.52, 2.23, 4.166], [2.266, 6.855, 2.898], [7.583, 5.713, 0.846], [2.397, 5.447, 0.518], [2.945, 9.498, 6.243], [4.333, 8.958, 2.413], [1.815, 9.912, 8.686], [9.275, 9.95, 2.814], [9.586, 2.092, 1.315], [10.444, 10.708, 0.145], [9.737, 8.696, 8.159], [6.802, 7.769, 9.233], [1.364, 7.168, 6.318], [1.206, 1.204, 2.494], [2.946, 3.682, 2.567], [8.175, 2.701, 6.656], [1.248, 9.423, 3.701], [10.549, 5.21, 9.984], [9.504, 10.048, 5.705], [2.963, 2.065, 7.92], [1.158, 1.406, 5.361], [6.994, 8.14, 6.18], [6.949, 7.576, 3.078], [1.498, 2.338, 10.644], [0.129, 3.758, 7.889], [3.801, 0.875, 3.958], [0.061, 1.099, 7.683], [1.938, 9.284, 0.859], [7.777, 5.156, 5.107], [2.969, 3.981, 5.566], [2.416, 5.146, 8.276], [5.509, 0.475, 6.294], [5.209, 3.435, 0.789], [5.516, 4.727, 6.594], [8.042, 0.368, 9.097], [10.122, 7.802, 0.856], [10.49, 4.609, 2.355], [5.158, 5.424, 9.34], [10.674, 4.622, 5.372], [7.102, 9.357, 0.691], [8.043, 4.007, 9.092], [5.867, 2.588, 4.248], [1.391, 7.313, 9.448], [4.552, 7.673, 4.75], [9.559, 7.375, 4.852], [5.09, 10.697, 9.259]], "Zn": [[5.894, 10.116, 2.064], [4.401, 4.933, 1.735], [4.672, 1.195, 7.806], [1.598, 5.113, 2.413], [0.109, 8.717, 2.308], [9.337, 10.612, 7.695], [6.314, 2.737, 2.269], [6.737, 9.72, 9.504], [1.863, 0.366, 6.981], [5.479, 1.566, 10.537], [7.693, 3.105, 4.783], [6.885, 7.487, 0.815], [6.541, 4.531, 10.343], [7.321, 4.458, 7.167], [8.109, 7.65, 7.799], [1.504, 5.034, 6.487], [4.732, 4.217, 4.824], [7.569, 2.102, 8.465], [3.107, 2.652, 0.92], [5.799, 6.522, 5.911], [10.465, 8.36, 6.294], [1.162, 2.329, 8.776], [7.255, 5.599, 3.173]]}}, "run_times": ["r²SCAN response to a field in our DFT code, 4 runs (101 atoms): 26 to 33 s each on one H100."]}